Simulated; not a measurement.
{"formula": "Cs2CaCu2Cl6", "space_group": "C2/m", "property": "electric field gradients and quadrupole couplings", "method": {"name": "r²SCAN+rVV10", "program": "dft", "known_error": "In our tests on 74 crystals, 83 quadrupole couplings of various elements lay typically 10% from the measured ones, and within 25% four times in five, though small ones can be far off."}, "notes": ["The gradients are for atoms at rest. Vzz is the tensor's principal value of largest size. A coupling is the size of eQVzz/h, for the isotope's tabulated quadrupole moment Q (Stone, IAEA, INDC(NDS)-0833, 2021). A site's number counts its element's sites in the structure's order.", "The remaining notes are on the crystal's structure and ground state.", "r²SCAN binds monovalent Cu in halides too weakly against divalent Cu and the metal, by 0.3 to 0.5 eV for each Cu atom in our tests against measurement. So it makes the real CuCl, CuBr and CuI unstable, and halides with less Cu too stable.", "r²SCAN+rVV10 puts Cu's and Ag's filled d levels too high, so such a compound's gap is typically 1 to 2 eV too narrow, and can close."], "structure": {"cell": {"a": 12.938, "b": 7.467, "c": 7.565, "beta": 122.29}, "sites": [["Cs", "4i", 0.2383, 0, 0.7202], ["Ca", "2a", 0, 0, 0], ["Cu", "4i", 0.4377, 0, 0.2965], ["Cl", "4i", 0.2465, 0, 0.2224], ["Cl", "8j", 0.0193, 0.2457, 0.2759]], "relaxed_in": "r²SCAN+rVV10", "starting_structure": "a calculated one from the Alexandria database"}, "values": {"sites": {"Cs": {"Vzz_1e21_V_per_m2": 1.69, "asymmetry": 0.16, "isotope": "133Cs", "quadrupole_coupling_size_MHz": 0.14, "highest_NQR_line_MHz": 0.03}, "Ca": {"Vzz_1e21_V_per_m2": 0.49, "asymmetry": 0.73, "isotope": "43Ca", "quadrupole_coupling_size_MHz": 0.479, "highest_NQR_line_MHz": 0.097}, "Cu": {"Vzz_1e21_V_per_m2": 12.3, "asymmetry": 0.01, "Vzz_axis": "at 84° to its shortest bond (to Cl)", "isotope": "63Cu", "quadrupole_coupling_size_MHz": 65.2, "highest_NQR_line_MHz": 32.6}, "Cl1": {"Vzz_1e21_V_per_m2": 8.33, "asymmetry": 0.17, "isotope": "35Cl", "quadrupole_coupling_size_MHz": 16.5, "highest_NQR_line_MHz": 8.26}, "Cl2": {"Vzz_1e21_V_per_m2": 8.12, "asymmetry": 0.24, "isotope": "35Cl", "quadrupole_coupling_size_MHz": 16.0, "highest_NQR_line_MHz": 8.1}}}, "ground_state": {"method": "r²SCAN+rVV10", "program": "dft", "energy_above_hull_meV_per_atom": 38, "magnetic_order": "none"}, "notes_on_the_results": {"notes": ["By Löwdin's projections, Cu's d orbitals hold 9.85 electrons, and dxy + dx²−y² − (dxz + dyz)/2 − dz² is +0.03, with z along the axis of Vzz. These counts move charge from anions to cations, so they compare only between sites with like neighbours, and to about 0.03 electron. A positive imbalance makes Vzz more positive, but uneven p orbitals, which aren't counted, often outweigh it."]}, "run_times": {"this_property": ["r²SCAN+rVV10 single point with electric field gradients (11 atoms, 5×5×5 k-mesh): 15 s on 16 vCPUs (Intel Xeon).", "r²SCAN+rVV10 single point (11 atoms, 5×5×5 k-mesh): 13 s on 16 vCPUs (Intel Xeon).", "Together these used 7.5 vCPU-minutes."]}}